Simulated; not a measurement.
{"formula": "Sc2Ag2Al", "space_group": "Cmmm", "property": "relaxed structure and formation energy", "method": {"name": "r²SCAN", "program": "dft", "known_error": "On alloys and other crystals with few anions or none in our tests, it missed measured formation enthalpies by 0.05 eV per atom and volumes by 1.5% on average. Its competing phases and elements may have used any of our builds. Put on one zero, their energies agreed within 0.13 meV per atom in nine of ten, but about one magnetic run in fifty ended in another state."}, "notes": ["A learned potential took the relaxation's first steps, and DFT finished it. No distortion of lower symmetry was looked for, except any that an order of spins or orbitals brings, so the crystal may be unstable against one.", "The hull is built from a list of measured and predicted phases of these elements, in the same method. Most of those were relaxed by a learned potential and then loosely by DFT, which in a few left the potential's cell as it was.", "In our tests the cohesive energies of 22 transition metals missed by 0.4 eV per atom on average, and a compound carries its elements' errors in proportion.", "The states at the Fermi level are averaged over about 0.1 eV.", "The formation energy is relative to hcp Sc (ferromagnetic in r²SCAN, unlike the real metal; the moments lower that metal by about 40 meV per Sc atom), fcc Ag and fcc Al.", "Our list of phases has no other structure of this formula, so none was compared."], "caution": "Some of these results are doubtful; see the notes after them.", "structure": {"cell": {"a": 4.395, "b": 13.981, "c": 3.143}, "sites": [["Sc", "4i", 0, 0.1116, 0], ["Ag", "4j", 0, 0.3068, 0.5], ["Al", "2c", 0.5, 0, 0.5]], "relaxed_in": "r²SCAN", "before_relaxation": {"source": "a calculated one from the Alexandria database", "space_group": "Cmmm", "cell": {"a": 4.441, "b": 14.111, "c": 3.13}, "sites": [["Sc", "4i", 0, 0.111, 0], ["Ag", "4j", 0, 0.3072, 0.5], ["Al", "2c", 0.5, 0, 0.5]]}}, "values": {"formation_energy_eV_per_atom": -0.294, "energy_above_hull_meV_per_atom": 73, "cohesive_energy_eV_per_atom": 3.77, "band_gap_eV": 0.0, "states_at_fermi_level_per_eV_per_atom": 0.68, "unenhanced_sommerfeld_coefficient_mJ_per_K2_per_mol_of_atoms": 1.6, "density_g_per_cm3": 5.72, "volume_Å3_per_atom": 19.31, "magnetic_order": "ferromagnetic", "kind_of_order_is_decided_in_this_method": false, "net_moment_μB_per_formula_unit": 0.49, "dimensions_of_bonding": 3, "is_polar": false, "nearest_neighbours_Å": {"Ag–Al": 2.7, "Sc–Ag": 2.93}, "neighbours": {"Sc": "6 Ag (4 at 2.93 and 2 at 3.15 Å), 4 Al at 3.12 Å and 3 Sc (1 at 3.12 and 2 at 3.14 Å)", "Ag": "1 Al at 2.70 Å, 4 Ag (2 at 2.71 and 2 at 3.14 Å) and 6 Sc (4 at 2.93 and 2 at 3.15 Å)", "Al": "2 Ag at 2.70 Å (180° apart), 8 Sc at 3.12 Å and 2 Al at 3.14 Å [cuboctahedron]"}, "lowest_mixture_of_other_formulas": [{"formula": "ScAg2", "space_group": "I4/mmm", "share_of_atoms": 0.6, "formation_energy_eV_per_atom": -0.292, "structure_is_from": "the Materials Project"}, {"formula": "ScAl", "space_group": "Pbam", "share_of_atoms": 0.4, "formation_energy_eV_per_atom": -0.479, "structure_is_from": "OQMD"}], "energy_above_that_mixture_meV_per_atom": 73}, "notes_on_the_results": {"notes": ["The magnetic order is undecided, since the lowest states are too close to rank with confidence. DFT often gives a metal weak moments that the real one lacks, so this one's may not be real."]}, "run_times": {"relaxation_and_ground_state": ["The learned potential PET-MAD, first guess at the structure, which DFT may not use (5 atoms): 9 s on 4 vCPUs (AMD EPYC).", "r²SCAN single point, 12 runs: from 6 s (5 atoms, 384 k-points, light settings) to 30 s (5 atoms, 936 k-points, spin-polarised) on 4 vCPUs (AMD EPYC), summing to 2.7 min.", "r²SCAN single point (10 atoms, 168 k-points, spin-polarised, light settings): 8 s on 16 vCPUs (AMD EPYC).", "r²SCAN relaxation, 3 runs (5 atoms, spin-polarised): from 11 s (936 k-points, 4 steps) to 15 s (384 k-points, 6 steps) on 16 vCPUs (AMD EPYC), summing to 39 s.", "r²SCAN single point with band energies (5 atoms, 936 k-points, bands at 382 k-points, spin-polarised): 16 s on 16 vCPUs (AMD EPYC).", "Together these used 28 vCPU-minutes."]}}